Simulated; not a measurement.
{"formula": "Mg3Al2N4", "space_group": "C2/c", "property": "spin–orbit splittings at the band edges", "method": {"name": "r²SCAN with spin–orbit coupling", "program": "dft", "known_error": "In our tests on 11 semiconductors with no atom heavier than tellurium, r²SCAN's split-off energies were typically 5% under the measured ones (in Carrier and Wei, arXiv:cond-mat/0403409), while its gaps are usually too narrow, and its spin splittings have had only one test against measurement (Sakano et al., arXiv:1205.3005)."}, "notes": ["The bands, and so the gap, were made self-consistent with spin–orbit coupling, with no atom moved.", "The crystal has an inversion, which with time reversal keeps every level twofold, so no band's spins are split.", "The remaining notes are on the crystal's structure and ground state.", "The gap in r²SCAN is typically 20 to 30% too narrow, by our tests."], "values": {"r²SCAN_gap_without_the_coupling_eV": 3.47, "r²SCAN_gap_with_the_coupling_eV": 3.47, "valence_top_at": "Γ", "conduction_bottom_at": "Γ", "valence_spin_splitting_meV": 0, "valence_spin_splitting_coefficient_α_eV_Å": 0, "conduction_spin_splitting_meV": 0, "conduction_spin_splitting_coefficient_α_eV_Å": 0}, "structure": {"cell": {"a": 9.879, "b": 7.23, "c": 5.436, "beta": 90.19}, "sites": [["Mg", "4e", 0, 0.0986, 0.25], ["Mg", "8f", 0.1121, 0.3748, 0.0308], ["Al", "8f", 0.19, 0.1241, 0.6067], ["N", "8f", 0.1195, 0.3364, 0.4348], ["N", "8f", 0.1419, 0.0909, 0.9338]], "relaxed_in": "r²SCAN", "starting_structure": "a calculated one from the Alexandria database"}, "ground_state": {"method": "r²SCAN", "program": "dft", "energy_above_hull_meV_per_atom": 97, "magnetic_order": "none"}, "notes_on_the_results": {"notes": ["Without the coupling, neither edge is a threefold level that lies clear of the other bands, so no split-off energy is given."]}, "run_times": {"this_property": ["r²SCAN+SOC single point with band energies (18 atoms, 50 k-points, with a search for the band edges over many further k-points): 13 s on 16 vCPUs (AMD EPYC)."]}}